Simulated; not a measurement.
{"property": "hyperfine couplings of a paramagnetic defect, as ESR and ENDOR would see them", "host": "α-Al₂O₃", "formula": "Al2O3", "defect": "Tc on a site of Al", "symbol": "Tc_Al", "charge": 0, "spin_S": "1", "method": "Every coupling is calculated by DFT, and not measured, in the plane-wave PAW program VASP 6.6.1 (a patched build), with the tensors as in Szász, Hornos, Marsman and Gali (Phys. Rev. B 88, 075202). Each is under its method's name: the screened hybrid HSE06; DD-PBE0, an unscreened hybrid with a share of 1/ε∞ = 0.322 of exact exchange (with ε∞ from r²SCAN in our DFT code); the meta-GGA r²SCAN; or the GGA PBEsol. With less exact exchange a trapped carrier tends to spread further. The cell has 190 sites, on r²SCAN's lattice from our DFT code, with the Γ point alone, a cutoff of 400 eV and the PAW files Al_GW, O and Tc_sv_GW. The starting structure and the spin came from an earlier search over sites, shapes and spins, in r²SCAN and HSE06 in our DFT code. HSE06 relaxed it at that spin, aiming at forces under 0.05 eV/Å. Each method was then made self-consistent at that one structure and spin, from HSE06's orbitals. The contact term includes VASP's perturbative term for the core's polarisation at O and Tc, which VASP finds with a GGA's potential in every method. It leaves out the frozen core's polarisation at Al. No zero-field splitting is given, since this method can't give one for spins on heavier atoms or on separate anions. The calculation is scalar-relativistic, with no spin–orbit coupling, and so has no g shift and no orbital term. It has no vibrations either. Nuclear spins, moments and abundances are from EasySpin's table, after Stone (IAEA INDC(NDS)-0658 and 0650).", "lab_check": "For transition-metal guests' own nuclei, the method missed its check against 28 measured couplings: HSE06's median error in a coupling's size was 39%, with 8 within 30%. DD-PBE0's was 39%, r²SCAN's 51% and PBEsol's 48%. Even the 16 d³ and d⁵ ions of V to Fe, which have little orbital moment, were all too small in size in HSE06, by 30 to 57%. The 5 d⁷ and d⁸ ions of Co, Ni and Cu, whose orbital term is left out, were all too large, by 15 to 216%. For nuclei other than transition-metal guests' own, the method passed its check against 73 measured couplings of 45 centres: HSE06's median error in a coupling's size was 7%, with 65 within 30%. DD-PBE0's was 7%, r²SCAN's 10% and PBEsol's 19%. HSE06's median error in 16 measured quadrupole couplings' sizes was 8%, and 58 of 71 centres had the point group of their source's model. Signs weren't checked, and many of the measured values were read from abstracts or from others' tables. Another 8 measured centres have no finished calculation.", "known_error": "In tests in HSE06 on a few centres, the largest coupling of the atom with the most spin changed by up to 7% in a cell twice as large (5 centres, in SiC, AlN, Si₃N₄ and HfO₂), by up to 3% with a higher cutoff and finer grids (9 centres), and by under 1% when relaxed further (10). In the first two of those tests, weaker couplings changed by up to 11% and 6%. All of those were at the Γ point. For five more centres in smaller cells of InGaZnO₄, In₂O₃ and ZnO, three of them at a mean-value point, the higher cutoff and finer grids changed none by over 4%. In narrower gaps the spin reaches further, and the errors are larger: for Se⁺ in Si, in PBEsol, 512 sites on a mesh changed the nearest Si's coupling by about 20%, and a weaker one by over a factor of two. Each PAW file was tested on a few small radicals or free ions, against all-electron X2C in PySCF in the same functional, with the coupling's operator by our own code. Each isotope below has VASP's error in a for the worst test with s-like spin, and for the worst with pure p or d spin, whose a comes from polarisation alone, where there was such a test. Those errors are percentages of the all-electron HSE06 value, and a positive one lies on the side away from zero. With p or d spin, much of r²SCAN's and PBEsol's difference from HSE06 in a is this error in the core's treatment, so b and the atoms' spins compare the functionals more fairly. The field gradients weren't tested in that way. Quadrupole couplings of B, Zn, Ga, Ge and In may be somewhat off. Searching 47 defects again, with three times the random moves, found a state that was over 0.1 eV lower at 5 of their 154 stable charges (3%), all in oxides.", "definitions": "Couplings are for H = S·A·I, with the state's whole spin S, and include the sign of the isotope's magnetic moment. The isotropic part a is the contact term. The axial part b is half of the dipolar principal value of largest size, so an axial tensor has a + 2b along its axis and a − b across it. At g = 2, 28.0 MHz splits a line by 1 mT. Vzz is the electric field gradient's principal value of largest size, and η is |Vxx − Vyy|/|Vzz|. In the methods other than HSE06, b and Vzz are from the principal values whose axes lie nearest to HSE06's. An atom's spin is the net spin, in electrons, of all the space that is nearer to it than to any other atom, so a vacancy's is shared among its neighbours. The parts by angular momentum are those within its PAW sphere, which misses much of a diffuse orbital and can take in some of a neighbour's. Places are in Å from the defect's middle. They and the axes are in the Cartesian frame of the primitive cell below. A small v is a vacancy.", "notes": ["Spin lies in the d shell of Tc. Except in high-spin d⁵ and octahedral d³, the missing orbital term can change its couplings by up to a factor of three, or even their sign.", "The quadrupole coupling of Al may be somewhat too small, through its PAW file."], "structure_in_HSE06": {"in_words": "One Tc lies on a 6-fold site of Al, with 6 O at 2.00 to 2.06 Å.", "atoms_as_element_x_y_z_spin": ["Tc 0.00 0.00 0.00 1.64", "O -0.77 1.59 0.93 0.08", "O -0.98 -1.50 0.93 0.05", "O 0.80 -1.29 -1.35 0.06", "O 1.81 -0.12 0.92 0.04", "O -1.52 -0.03 -1.38 0.03", "O 0.76 1.33 -1.37 0.03"]}, "spin_on_all_atoms_by_element": {"HSE06": {"Al": 0.03, "O": 0.33, "Tc": 1.64}, "DD-PBE0": {"Al": 0.03, "O": 0.32, "Tc": 1.66}, "r²SCAN": {"Al": 0.03, "O": 0.36, "Tc": 1.61}, "PBEsol": {"Al": 0.04, "O": 0.4, "Tc": 1.55}}, "isotopes": {"⁹⁹Tc": {"I": "9/2", "γ/2π_MHz/T": 9.629, "Q_barn": -0.129, "natural_abundance_percent": 0.0, "tests_on_radicals": {"with pure d spin": {"all_electron_a_in_HSE06_MHz": -621, "VASP's_error_percent": {"HSE06": 1, "r²SCAN": 2, "PBEsol": 0}}}}, "²⁷Al": {"I": "5/2", "γ/2π_MHz/T": 11.103, "Q_barn": 0.1466, "natural_abundance_percent": 100.0, "tests_on_radicals": {"with s-like spin": {"all_electron_a_in_HSE06_MHz": 640, "VASP's_error_percent": {"HSE06": -1, "r²SCAN": -5, "PBEsol": 0}}, "with pure p spin": {"all_electron_a_in_HSE06_MHz": -118, "VASP's_error_percent": {"HSE06": 4, "r²SCAN": 11, "PBEsol": -4}}, "VASP's_error_in_b_in_HSE06_percent": 0}}, "¹⁷O": {"I": "5/2", "γ/2π_MHz/T": -5.774, "Q_barn": -0.0256, "natural_abundance_percent": 0.038, "tests_on_radicals": {"with s-like spin": {"all_electron_a_in_HSE06_MHz": -275, "VASP's_error_percent": {"HSE06": 3, "r²SCAN": 15, "PBEsol": 6}}, "with pure p spin": {"all_electron_a_in_HSE06_MHz": -58.8, "VASP's_error_percent": {"HSE06": 5, "r²SCAN": 69, "PBEsol": 19}}, "VASP's_error_in_b_in_HSE06_percent": 2}}}, "about_the_shells": "No symmetry was imposed on the runs. The approximate point group has those of the crystal's operations that keep the nearby atoms within 0.07 Å (0.2 Å in a flexible network, if its bonds match), and the main spins and their couplings within 15%, in HSE06 or on a mesh if one was run. Spins and tensors are averaged over it, since the supercell and its k-point often have less symmetry than the defect. Where they split like nuclei by more than that, the group found is too low. A shell is the nuclei of one element that lie about as far from the defect's middle and whose principal values match within about 5% of the largest, by symmetry or by chance. Its values are their mean, and its place, neighbours and axis are those of one of them. Only the defect's own atoms, those with the most spin and the most strongly coupled are given, and none that lies nearly as close to the defect's image in the next cell. The values are for one frozen structure, whose spin can be gathered on fewer atoms than ESR finds. A real centre that hops or tunnels between like distortions shows their average, and one on another of the host's sites may differ.", "approximate_point_group": "C1", "shells": [{"nucleus": "⁹⁹Tc", "count": 1, "role": "the defect's own and the one with the most spin in HSE06", "place_Å": "0.00 0.00 0.00", "neighbours": "6 O at 2.00 to 2.06 Å", "spin_on_each_atom": {"HSE06": 1.64, "DD-PBE0": 1.655, "r²SCAN": 1.612, "PBEsol": 1.554}, "spin_in_its_sphere_in_HSE06": {"s": 0.007, "p": 0.007, "d": 1.538, "f": 0.002}, "isotropic_a_MHz": {"HSE06": -349, "DD-PBE0": -389, "r²SCAN": -364, "PBEsol": -237}, "core's_part_of_a_in_HSE06_MHz": -75.3, "axial_b_MHz": {"HSE06": 73.6, "DD-PBE0": 73.9, "r²SCAN": 67.9, "PBEsol": 71.7}, "principal_values_in_HSE06_MHz": [-437, -409, -202], "axis_of_b_in_HSE06": "-0.51 0.29 0.81", "quadrupole_coupling_eQVzz/h_MHz": {"HSE06": -56.9, "DD-PBE0": -57.2, "r²SCAN": -55.9, "PBEsol": -55.2}, "η_in_HSE06": 0.23}, {"nucleus": "²⁷Al", "count": 1, "place_Å": "-2.40 1.38 1.74", "from_the_nearest_atom_with_the_most_spin_Å": 3.27, "neighbours": "6 O at 1.83 to 1.98 Å", "spin_on_each_atom": {"HSE06": 0.004, "DD-PBE0": 0.004, "r²SCAN": 0.004, "PBEsol": 0.005}, "spin_in_its_sphere_in_HSE06": {"s": 0.002, "p": 0.002, "d": 0.001}, "isotropic_a_MHz": {"HSE06": 7.3, "DD-PBE0": 6.91, "r²SCAN": 7.83, "PBEsol": 9.36}, "axial_b_MHz": {"HSE06": 0.85, "DD-PBE0": 0.84, "r²SCAN": 0.86, "PBEsol": 0.92}, "principal_values_in_HSE06_MHz": [9.01, 6.56, 6.34], "axis_of_b_in_HSE06": "0.85 -0.18 -0.49", "quadrupole_coupling_eQVzz/h_MHz": {"HSE06": 2.4, "DD-PBE0": 2.43, "r²SCAN": 2.28, "PBEsol": 2.26}, "η_in_HSE06": 0.85}, {"nucleus": "¹⁷O", "count": 1, "place_Å": "1.81 -0.12 0.92", "from_the_nearest_atom_with_the_most_spin_Å": 2.04, "neighbours": "3 Al at 1.82 to 1.96 Å and 1 Tc at 2.04 Å", "spin_on_each_atom": {"HSE06": 0.043, "DD-PBE0": 0.042, "r²SCAN": 0.046, "PBEsol": 0.052}, "spin_in_its_sphere_in_HSE06": {"p": 0.017}, "isotropic_a_MHz": {"HSE06": -1.6, "DD-PBE0": -1.62, "r²SCAN": -3.99, "PBEsol": -1.23}, "core's_part_of_a_in_HSE06_MHz": 1.56, "axial_b_MHz": {"HSE06": -3.37, "DD-PBE0": -3.28, "r²SCAN": -3.51, "PBEsol": -3.74}, "principal_values_in_HSE06_MHz": [-8.35, 2.11, 1.42], "axis_of_b_in_HSE06": "-0.10 0.21 0.97", "quadrupole_coupling_eQVzz/h_MHz": {"HSE06": 2.57, "DD-PBE0": 2.57, "r²SCAN": 2.47, "PBEsol": 2.47}, "η_in_HSE06": 0.74}, {"nucleus": "²⁷Al", "count": 1, "place_Å": "-2.37 -1.40 2.22", "from_the_nearest_atom_with_the_most_spin_Å": 3.53, "neighbours": "6 O at 1.85 to 1.99 Å", "spin_on_each_atom": {"HSE06": 0.004, "DD-PBE0": 0.004, "r²SCAN": 0.004, "PBEsol": 0.005}, "spin_in_its_sphere_in_HSE06": {"s": 0.001, "p": 0.002, "d": 0.001}, "isotropic_a_MHz": {"HSE06": 6.51, "DD-PBE0": 6.1, "r²SCAN": 7.17, "PBEsol": 8.67}, "axial_b_MHz": {"HSE06": 0.82, "DD-PBE0": 0.81, "r²SCAN": 0.85, "PBEsol": 0.92}, "principal_values_in_HSE06_MHz": [8.16, 5.74, 5.63], "axis_of_b_in_HSE06": "0.74 0.24 -0.63", "quadrupole_coupling_eQVzz/h_MHz": {"HSE06": -3.83, "DD-PBE0": -3.87, "r²SCAN": -3.68, "PBEsol": -3.65}, "η_in_HSE06": 0.57}, {"nucleus": "¹⁷O", "count": 1, "place_Å": "-1.52 -0.03 -1.38", "from_the_nearest_atom_with_the_most_spin_Å": 2.05, "neighbours": "3 Al at 1.84 to 2.01 Å and 1 Tc at 2.05 Å", "spin_on_each_atom": {"HSE06": 0.033, "DD-PBE0": 0.032, "r²SCAN": 0.035, "PBEsol": 0.04}, "spin_in_its_sphere_in_HSE06": {"p": 0.012}, "isotropic_a_MHz": {"HSE06": -1.49, "DD-PBE0": -1.47, "r²SCAN": -3.31, "PBEsol": -1.32}, "core's_part_of_a_in_HSE06_MHz": 1.13, "axial_b_MHz": {"HSE06": -2.88, "DD-PBE0": -2.82, "r²SCAN": -2.95, "PBEsol": -3.09}, "principal_values_in_HSE06_MHz": [-7.25, 1.9, 0.88], "axis_of_b_in_HSE06": "0.87 -0.29 -0.39", "quadrupole_coupling_eQVzz/h_MHz": {"HSE06": 2.58, "DD-PBE0": 2.58, "r²SCAN": 2.45, "PBEsol": 2.45}, "η_in_HSE06": 0.42}, {"nucleus": "²⁷Al", "count": 1, "place_Å": "0.01 -2.77 -2.15", "from_the_nearest_atom_with_the_most_spin_Å": 3.51, "neighbours": "6 O at 1.85 to 1.98 Å", "spin_on_each_atom": {"HSE06": 0.004, "DD-PBE0": 0.003, "r²SCAN": 0.004, "PBEsol": 0.005}, "spin_in_its_sphere_in_HSE06": {"s": 0.001, "p": 0.002, "d": 0.001}, "isotropic_a_MHz": {"HSE06": 5.56, "DD-PBE0": 5.19, "r²SCAN": 6.12, "PBEsol": 7.41}, "axial_b_MHz": {"HSE06": 0.76, "DD-PBE0": 0.74, "r²SCAN": 0.78, "PBEsol": 0.81}, "principal_values_in_HSE06_MHz": [7.07, 4.86, 4.75], "axis_of_b_in_HSE06": "0.18 0.79 0.59", "quadrupole_coupling_eQVzz/h_MHz": {"HSE06": 1.86, "DD-PBE0": 1.89, "r²SCAN": 1.76, "PBEsol": 1.75}, "η_in_HSE06": 0.39}, {"nucleus": "²⁷Al", "count": 1, "place_Å": "2.44 -1.39 -0.43", "from_the_nearest_atom_with_the_most_spin_Å": 2.84, "neighbours": "6 O at 1.85 to 1.96 Å", "spin_on_each_atom": {"HSE06": 0.002, "DD-PBE0": 0.002, "r²SCAN": 0.002, "PBEsol": 0.004}, "spin_in_its_sphere_in_HSE06": {"s": 0.001, "p": -0.001, "d": 0.001}, "isotropic_a_MHz": {"HSE06": 5.42, "DD-PBE0": 4.99, "r²SCAN": 5.83, "PBEsol": 7.84}, "axial_b_MHz": {"HSE06": 0.79, "DD-PBE0": 0.79, "r²SCAN": 0.77, "PBEsol": 0.82}, "principal_values_in_HSE06_MHz": [7.0, 4.69, 4.58], "axis_of_b_in_HSE06": "0.87 -0.48 -0.11", "quadrupole_coupling_eQVzz/h_MHz": {"HSE06": -1.85, "DD-PBE0": -1.87, "r²SCAN": -1.77, "PBEsol": -1.77}, "η_in_HSE06": 0.55}, {"nucleus": "¹⁷O", "count": 1, "place_Å": "-0.77 1.59 0.93", "from_the_nearest_atom_with_the_most_spin_Å": 2.0, "neighbours": "3 Al at 1.83 to 1.98 Å and 1 Tc at 2.00 Å", "spin_on_each_atom": {"HSE06": 0.083, "DD-PBE0": 0.081, "r²SCAN": 0.09, "PBEsol": 0.097}, "spin_in_its_sphere_in_HSE06": {"p": 0.035}, "isotropic_a_MHz": {"HSE06": -0.57, "DD-PBE0": -0.77, "r²SCAN": -5.1, "PBEsol": 0.44}, "core's_part_of_a_in_HSE06_MHz": 3.3, "axial_b_MHz": {"HSE06": 3.1, "DD-PBE0": 3.03, "r²SCAN": 2.92, "PBEsol": 3.34}, "principal_values_in_HSE06_MHz": [5.62, -5.13, -2.21], "axis_of_b_in_HSE06": "-0.36 0.91 0.22", "quadrupole_coupling_eQVzz/h_MHz": {"HSE06": 2.73, "DD-PBE0": 2.72, "r²SCAN": 2.6, "PBEsol": 2.58}, "η_in_HSE06": 0.53}], "agreement_between_methods": {"about": "Each is against HSE06. The overlap is 1 − Σ|s − s′|/Σ(|s| + |s′|) over all atoms, and is 1 where their spins are the same. The counts and the mean are over the shells above that have a principal value of 5 MHz or more in HSE06, and the mean is of the changes' sizes, in the principal value whose axis lies nearest to that of HSE06's largest.", "DD-PBE0": {"overlap_of_the_atoms'_spins": 0.99, "shells_with_the_same_sign_of_a": "8 of 8", "same_strongest_shell": true, "mean_change_in_the_largest_principal_value_percent": 5}, "r²SCAN": {"overlap_of_the_atoms'_spins": 0.99, "shells_with_the_same_sign_of_a": "8 of 8", "same_strongest_shell": true, "mean_change_in_the_largest_principal_value_percent": 22}, "PBEsol": {"overlap_of_the_atoms'_spins": 0.96, "shells_with_the_same_sign_of_a": "7 of 8", "same_strongest_shell": true, "mean_change_in_the_largest_principal_value_percent": 22}}, "host_crystal": {"space_group": "R-3c", "primitive_cell_Å": ["-4.7596 0.0000 0.0000", "2.3798 -4.1219 0.0000", "-2.3798 1.3740 4.3321"], "supercell_matrix": [[-2, -3, -1], [0, 2, -1], [3, 0, -1]], "nearest_image_Å": 12.7}, "run_times": ["a rough start in PBEsol or PBEsol+U, an HSE06 relaxation, and the couplings in HSE06 and then in the three other methods, in VASP (190 atoms): 8,353 s on 16 vCPUs (AMD EPYC)."]}